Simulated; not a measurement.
{"material": "amorphous SiO₂/largely crystalline HfO₂ with an oxide layer of 50% Ge and 50% Ho", "family": "dipole layers between amorphous silica and largely crystalline hafnia", "design": {"dopant": "Ho", "codopant": "Ge", "share": 50}, "added_cations_1e14_per_cm2": {"Ge": 3.63, "Ho": 3.63}, "method": "Learned potentials made this structure. NEP89 quenched the two films, and PET-MAD relaxed them, and then, with every mass set to 25 u, melted the middle of the stack at 5000 K, held it at 3200 K for 4.5 ps, cooled it to 1400 K in 9 ps and then to 100 K, and relaxed it. r²SCAN in our DFT code at 500 eV (PAW, Γ point, dipole correction) then relaxed it for up to 12 steps, towards 0.12 eV/Å. Atoms tagged 0 stayed where the potentials put them, and those tagged 2 moved as one body. The undoped stacks' and crystalline oxides' values were calculated beforehand in our DFT code, with the same PAW files. A threshold shift is the vacuum step of a blank, which is the same stack with a layer of HfO₂, less this stack's. The learned potential is poor for open 4f shells, so it melted Y in place of Ho, and only the DFT relaxation tells the two apart. There Ho is trivalent, with its 4f electrons held in the core, so their levels are left out of the gap.", "check_against_measurements": "This method missed its check: for six elements, differences between mean shifts were 0.32 V off, where 0.25 was allowed and predicting no change gives 0.44. That supports a large change's direction, and not its size. The other quantities are unchecked. No measured shift was compared for Ge. No measured shift was compared for Ho.", "limits": "There is no silicon channel, gate metal or fixed charge, and the layer was put at the interface by hand. The potentials have no explicit long-range electrostatics. PET-MAD's energies favour large dipoles more than r²SCAN's do, so it probably exaggerates differences between layers. The slab's free faces can set its gap. The melt's height is fixed by an assumed volume for each oxide, which the added thickness mostly repeats.", "note": "This is one small glass. Its step scatters from glass to glass by 0.6 to 1.2 V, depending on the layer, so only the mean of many is a prediction. A state's shares are as our DFT code divides it among the atoms, and another division would give other shares.", "caution": "Some of these results are doubtful; see the notes after them.", "zero_of_the_shifts": "The blank only adds HfO₂ to HfO₂, which should shift nothing, yet its vacuum step lies 0.26 ± 0.05 V from that of the stack with no layer, for an unknown cause. So the zero of these shifts is unsure by about that much, and those from the blank were mostly more negative than the measured ones. This layer's mean shift is negative from the blank and positive from the stack with no layer, so the calculation doesn't show which way it moves a threshold.", "threshold_shift_of_all_cells_V": {"mean": -0.225, "standard_error": 0.069, "cells": 126, "mean_from_the_stack_with_no_layer": 0.033}, "r2SCAN": {"vacuum_step_hafnia_less_silica_eV": -2.079, "slab_gap_eV": 3.156, "highest_filled_state_shares": {"O": 0.94, "Si": 0.02, "Hf": 0.0, "Ho": 0.04, "Ge": 0.0}, "lowest_empty_state_shares": {"O": 0.48, "Si": 0.0, "Hf": 0.48, "Ho": 0.0, "Ge": 0.03}, "threshold_shift_V": 0.173, "largest_force_left_eV_per_angstrom": 0.076, "dopants": {"Ge": {"effective_coordination_number": 3.96, "oxygen_bond_angstrom": 1.745, "share_of_its_oxygens_on_Si": 0.38, "share_of_its_oxygens_on_Hf": 0.62}, "Ho": {"effective_coordination_number": 5.79, "oxygen_bond_angstrom": 2.266, "share_of_its_oxygens_on_Si": 0.52, "share_of_its_oxygens_on_Hf": 0.57}}, "Si_O_Si_bridges": 39, "oxygens_on_one_Si": 18, "O_O_bonds": 0}, "structure_from_the_learned_potentials": {"cell_angstrom": [10.5, 10.5, 29.0], "elements": "O O O O O Si O Si O O O O Si O Si O Si O Si O O O O Si O Si Si Si O Si O O O Si O Si Si O Si Si O O Si O O Si O Si O O O O O O O Si Si O O O O Si O O O O O O Si O O Si O Hf O O O O Hf Hf O O Hf O O Hf O O Hf O Hf O O O O O Hf O Hf O O O O O O O Hf O O O Hf Hf Hf O O Hf O Hf Hf O O O Hf Hf Hf O O O O O O Hf Hf Hf O O Hf O O O O O O Hf O Ho Ho Ge O Ho O Ge O O O O O Ge O O Ho O O Ge O O", "tags": "0001011101010110011000000001011011100000001011011100110001011111101111011222212112112211212122221211222212212112211212122211112221121112111112121111111111111111111111", "positions_angstrom": [[1.98, 3.914, 7.884], [7.871, 2.614, 8.002], [5.545, 5.747, 6.506], [5.096, 7.918, 10.228], [4.013, 0.08, 5.926], [1.455, 5.966, 11.213], [2.708, 6.806, 10.575], [1.299, 9.705, 14.362], [9.98, 6.447, 5.124], [5.88, 2.807, 10.64], [4.756, 4.007, 8.273], [3.065, 9.466, 10.376], [0.583, 4.335, 8.613], [6.938, 9.733, 9.904], [3.646, 8.039, 10.91], [0.914, 9.46, 8.863], [7.845, 2.907, 6.387], [6.989, 7.293, 18.407], [2.098, 10.398, 9.475], [8.814, 4.104, 5.866], [8.344, 1.584, 5.551], [6.611, 7.559, 8.183], [1.002, 4.284, 5.47], [5.262, 9.753, 6.542], [1.362, 9.98, 6.35], [8.335, 0.04, 6.074], [10.143, 5.045, 5.964], [1.176, 1.347, 12.066], [5.351, 8.254, 5.918], [4.331, 8.93, 13.775], [8.588, 1.329, 10.262], [2.798, 0.661, 8.177], [9.238, 9.321, 11.064], [8.052, 10.385, 10.865], [1.656, 5.133, 12.548], [9.176, 7.733, 5.762], [5.084, 4.227, 6.704], [10.095, 8.07, 7.059], [2.203, 3.553, 6.296], [0.196, 9.522, 7.415], [6.27, 3.27, 6.136], [4.989, 9.603, 8.129], [6.502, 0.607, 13.613], [9.394, 0.018, 7.329], [10.42, 2.324, 12.262], [5.177, 4.054, 9.849], [2.123, 1.965, 5.991], [9.649, 2.079, 16.697], [6.624, 9.912, 17.994], [3.932, 8.041, 12.518], [6.756, 10.362, 6.413], [8.835, 9.25, 5.145], [8.533, 3.275, 17.008], [0.452, 7.23, 11.512], [10.26, 2.956, 8.786], [2.582, 0.539, 6.578], [6.294, 7.138, 6.635], [1.421, 0.918, 10.525], [7.734, 7.048, 5.955], [10.45, 2.171, 15.356], [8.398, 6.643, 10.516], [7.581, 5.283, 10.776], [4.75, 8.176, 15.16], [8.483, 3.904, 10.367], [9.402, 6.165, 15.971], [10.331, 5.324, 7.567], [3.925, 4.391, 10.786], [0.817, 5.059, 10.012], [8.774, 2.659, 9.319], [5.219, 10.176, 13.272], [3.7, 4.014, 5.888], [5.937, 8.707, 9.123], [5.347, 2.377, 20.171], [1.764, 7.447, 22.348], [5.262, 0.764, 23.876], [0.014, 1.077, 22.05], [5.261, 3.571, 23.814], [10.272, 8.034, 18.048], [8.765, 2.197, 22.343], [1.956, 0.898, 17.58], [1.768, 2.824, 20.256], [1.762, 0.764, 23.871], [3.685, 3.468, 19.744], [6.681, 4.746, 18.062], [5.265, 8.824, 23.822], [5.265, 7.448, 22.353], [8.398, 8.684, 16.013], [2.749, 1.408, 15.825], [3.515, 10.113, 23.448], [8.772, 4.752, 19.814], [0.016, 10.115, 23.446], [7.611, 0.336, 12.398], [3.513, 1.078, 22.056], [8.764, 6.012, 23.873], [5.259, 6.01, 23.876], [7.018, 8.856, 21.871], [3.704, 3.052, 16.124], [0.014, 6.33, 22.054], [7.236, 8.908, 19.664], [3.486, 4.969, 18.217], [1.762, 6.011, 23.869], [3.513, 6.331, 22.053], [1.76, 3.571, 23.809], [7.013, 6.332, 22.061], [1.774, 7.714, 20.201], [3.507, 3.601, 21.859], [0.011, 4.86, 23.438], [5.191, 7.925, 20.17], [0.013, 8.851, 21.868], [8.671, 2.345, 20.2], [10.379, 3.416, 19.692], [3.51, 4.861, 23.44], [5.262, 2.196, 22.347], [3.803, 7.528, 18.097], [0.218, 2.164, 18.011], [7.015, 10.114, 23.452], [3.253, 2.268, 18.189], [1.762, 2.196, 22.34], [3.171, 8.48, 16.394], [1.767, 8.822, 23.817], [8.762, 3.572, 23.812], [0.009, 3.602, 21.855], [10.433, 9.036, 19.772], [8.318, 5.724, 14.199], [10.213, 7.97, 16.014], [8.809, 7.595, 20.227], [7.012, 3.605, 21.861], [7.014, 1.082, 22.062], [8.765, 8.823, 23.825], [5.274, 4.937, 20.15], [3.731, 3.767, 14.361], [7.012, 4.862, 23.445], [7.065, 3.61, 19.846], [3.244, 8.849, 19.648], [1.195, 9.773, 16.088], [8.768, 0.765, 23.873], [5.29, 6.322, 18.752], [1.578, 10.223, 19.398], [0.569, 5.084, 18.551], [9.438, 4.245, 13.78], [1.787, 6.946, 16.54], [3.522, 8.854, 21.866], [8.941, 0.664, 16.984], [8.765, 7.45, 22.354], [2.922, 9.507, 14.415], [8.302, 2.843, 12.427], [1.154, 3.61, 13.963], [1.884, 5.387, 17.414], [0.9, 0.112, 13.127], [8.919, 6.234, 18.31], [5.649, 2.695, 16.608], [6.914, 3.835, 16.528], [1.9, 4.163, 16.208], [6.304, 2.19, 13.453], [6.937, 0.287, 15.119], [2.446, 2.124, 12.662], [8.813, 10.098, 19.729], [9.308, 7.663, 11.636], [0.52, 8.318, 14.222], [6.8, 4.998, 15.277], [4.389, 3.101, 12.401], [3.399, 9.902, 17.767], [7.354, 4.967, 12.364], [7.61, 10.114, 16.582], [6.296, 5.279, 9.845], [8.562, 7.419, 13.192]]}, "structure_after_r2SCAN": {"cell_angstrom": [10.5, 10.5, 29.0], "elements": "O O O O O Si O Si O O O O Si O Si O Si O Si O O O O Si O Si Si Si O Si O O O Si O Si Si O Si Si O O Si O O Si O Si O O O O O O O Si Si O O O O Si O O O O O O Si O O Si O Hf O O O O Hf Hf O O Hf O O Hf O O Hf O Hf O O O O O Hf O Hf O O O O O O O Hf O O O Hf Hf Hf O O Hf O Hf Hf O O O Hf Hf Hf O O O O O O Hf Hf Hf O O Hf O O O O O O Hf O Ho Ho Ge O Ho O Ge O O O O O Ge O O Ho O O Ge O O", "tags": "0001011101010110011000000001011011100000001011011100110001011111101111011222212112112211212122221211222212212112211212122211112221121112111112121111111111111111111111", "positions_angstrom": [[1.98, 3.914, 7.884], [7.871, 2.614, 8.002], [5.545, 5.747, 6.506], [5.073, 7.971, 10.23], [4.013, 0.08, 5.926], [1.374, 6.084, 11.145], [2.691, 6.842, 10.539], [1.08, 9.895, 14.094], [9.98, 6.447, 5.124], [5.929, 2.967, 10.691], [4.756, 4.007, 8.273], [3.017, 9.532, 10.414], [0.583, 4.335, 8.613], [6.92, 9.771, 9.874], [3.612, 8.086, 10.884], [0.914, 9.46, 8.863], [7.845, 2.907, 6.387], [6.682, 7.683, 18.196], [2.066, 10.436, 9.463], [8.814, 4.104, 5.866], [8.344, 1.584, 5.551], [6.611, 7.559, 8.183], [1.002, 4.284, 5.47], [5.262, 9.753, 6.542], [1.362, 9.98, 6.35], [8.335, 0.04, 6.074], [10.143, 5.045, 5.964], [0.995, 1.571, 11.895], [5.351, 8.254, 5.918], [4.157, 9.128, 13.635], [8.493, 1.443, 10.264], [2.798, 0.661, 8.177], [9.198, 9.479, 11.088], [7.98, 10.485, 10.84], [1.412, 5.337, 12.55], [9.176, 7.733, 5.762], [5.084, 4.227, 6.704], [10.095, 8.07, 7.059], [2.203, 3.553, 6.296], [0.196, 9.522, 7.415], [6.27, 3.27, 6.136], [4.989, 9.603, 8.129], [6.267, 0.762, 13.458], [9.394, 0.018, 7.329], [10.242, 2.556, 12.066], [5.164, 4.143, 9.839], [2.123, 1.965, 5.991], [9.358, 2.354, 16.662], [6.257, 10.25, 17.817], [3.881, 8.059, 12.494], [6.756, 10.362, 6.413], [8.835, 9.25, 5.145], [8.328, 3.633, 16.736], [0.411, 7.402, 11.273], [10.26, 2.956, 8.786], [2.582, 0.539, 6.578], [6.294, 7.138, 6.635], [1.365, 1.032, 10.422], [7.734, 7.048, 5.955], [10.537, 2.216, 15.59], [8.35, 6.811, 10.405], [7.558, 5.434, 10.636], [4.54, 8.528, 15.096], [8.449, 4.053, 10.235], [9.177, 6.414, 15.822], [10.331, 5.324, 7.567], [3.873, 4.442, 10.734], [0.805, 5.077, 10.001], [8.765, 2.737, 9.296], [4.982, 10.373, 13.011], [3.7, 4.014, 5.888], [5.936, 8.715, 9.11], [4.994, 2.799, 19.951], [1.427, 7.911, 22.128], [4.925, 1.228, 23.656], [-0.323, 1.542, 21.829], [4.924, 4.035, 23.594], [9.969, 8.397, 17.799], [8.428, 2.661, 22.123], [1.556, 1.33, 17.146], [1.447, 3.282, 20.068], [1.425, 1.229, 23.651], [3.336, 3.863, 19.487], [6.456, 5.169, 17.829], [4.928, 9.288, 23.602], [4.928, 7.912, 22.132], [8.14, 8.981, 15.837], [2.649, 1.78, 15.534], [3.178, 10.577, 23.227], [8.446, 5.174, 19.601], [-0.321, 10.579, 23.225], [7.456, 0.461, 12.339], [3.176, 1.543, 21.836], [8.427, 6.476, 23.653], [4.922, 6.475, 23.656], [6.681, 9.32, 21.651], [3.517, 3.438, 15.961], [-0.323, 6.795, 21.834], [6.914, 9.29, 19.472], [3.207, 5.346, 17.91], [1.425, 6.475, 23.649], [3.176, 6.796, 21.833], [1.423, 4.036, 23.588], [6.676, 6.796, 21.84], [1.444, 8.171, 19.993], [3.17, 4.065, 21.638], [-0.326, 5.324, 23.218], [4.872, 8.329, 19.964], [-0.324, 9.316, 21.648], [8.312, 2.778, 19.999], [10.056, 3.85, 19.505], [3.173, 5.325, 23.22], [4.926, 2.661, 22.127], [3.451, 7.949, 17.93], [-0.185, 2.451, 18.02], [6.678, 10.578, 23.232], [2.808, 2.689, 17.948], [1.426, 2.66, 22.12], [2.883, 8.868, 16.201], [1.43, 9.286, 23.597], [8.425, 4.037, 23.592], [-0.328, 4.066, 21.635], [10.114, 9.44, 19.509], [8.194, 5.782, 14.062], [9.946, 8.228, 15.76], [8.495, 7.998, 20.004], [6.675, 4.069, 21.641], [6.677, 1.546, 21.842], [8.428, 9.288, 23.605], [4.948, 5.352, 19.893], [3.721, 4.112, 14.204], [6.675, 5.326, 23.224], [6.733, 4.03, 19.623], [2.891, 9.317, 19.399], [0.971, 10.034, 15.794], [8.432, 1.229, 23.653], [4.967, 6.751, 18.53], [1.218, 10.619, 19.07], [0.278, 5.431, 18.292], [9.184, 4.152, 13.843], [1.503, 7.294, 16.314], [3.185, 9.319, 21.646], [8.523, 1.007, 16.774], [8.428, 7.915, 22.133], [2.7, 9.724, 14.118], [8.039, 2.957, 12.236], [0.907, 3.743, 13.83], [1.575, 5.72, 17.132], [0.624, 0.366, 12.949], [8.592, 6.636, 18.094], [5.422, 3.029, 16.576], [6.673, 4.165, 16.359], [1.649, 4.508, 15.908], [6.138, 2.352, 13.343], [6.498, 0.42, 14.989], [2.238, 2.348, 12.558], [8.482, 10.488, 19.478], [9.279, 7.792, 11.547], [0.31, 8.513, 13.968], [6.56, 5.267, 15.056], [4.232, 3.196, 12.365], [3.049, 10.333, 17.497], [7.343, 5.112, 12.221], [7.269, 10.356, 16.423], [6.23, 5.403, 9.775], [8.549, 7.484, 13.096]]}, "notes_on_the_results": {"known_limit": "Where our DFT code holds a lanthanide's 4f shell in the core, it uses pslibrary's PAW files with an added f projector. That projector was set by agreement with VASP, so a repeat in VASP isn't wholly independent. "}, "run_times": ["melt and quench of 2 cells with the learned potential PET-MAD, 64 runs (166 atoms): 2,345 to 5,804 s each on 4 vCPUs (AMD EPYC, Intel Xeon).", "r²SCAN relaxation in our DFT code, 127 runs (166 atoms): 104 to 1,293 s each on 16 vCPUs (AMD EPYC, Intel Xeon).", "HSE06 single point in our DFT code, 4 runs (166 atoms): 643 to 992 s each on 16 vCPUs (AMD EPYC)."]}